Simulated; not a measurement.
{"formula": "BaSeS2", "space_group": "P-42_1m", "property": "dielectric response", "method": {"name": "r²SCAN perturbation theory for the field, and r²SCAN+rVV10 finite displacements for the vibrations, at 0 K", "program": "dft", "known_error": "In our tests against measurements, in r²SCAN, electronic permittivities of main-group and closed-shell compounds were typically 4% too high (65 crystals), and static ones under 20 were 4% off (85, mostly measured at room temperature)."}, "notes": ["The indices and the reflectance, at normal incidence, hold well below the gap and above the vibrations, and the polarisability is by Clausius and Mossotti's relation. A single permittivity is a mean over directions, and the single index and the reflectance follow from the mean electronic permittivity. The principal indices are listed lowest first, and the birefringence is their spread.", "Tensors have x along a and y in the plane of a and b, and a Born tensor is that of the atom at its site's listed position, with a row for each direction of the field.", "The listed frequencies are harmonic, at Γ and transverse, with each degenerate set given once. Stability away from Γ wasn't calculated.", "The static permittivity is for a cell that keeps its shape, so it leaves out any part from a piezoelectric strain.", "The remaining notes are on the crystal's structure and ground state.", "The gap in r²SCAN+rVV10 is typically 20 to 30% too narrow, by our tests."], "values": {"static_permittivity": 12.1, "electronic_permittivity": 6.3, "ionic_permittivity": 5.79, "refractive_index": 2.51, "principal_refractive_indices": [2.466, 2.532, 2.532], "birefringence": 0.066, "reflectance_below_the_gap": 0.185, "electronic_polarisability_Å3_per_formula_unit": 15.5, "static_permittivity_tensor": [[12.4, 0, 0], [0, 12.4, 0], [0, 0, 11.6]], "electronic_permittivity_tensor": [[6.41, 0, 0], [0, 6.41, 0], [0, 0, 6.08]], "born_charges_e": [{"site": "Ba", "mean": 2.99, "tensor": [[3.07, 0.49, 0], [-0.49, 3.07, 0], [0, 0, 2.83]]}, {"site": "Se", "mean": 0.34, "tensor": [[-0.04, 1.16, 0], [1.16, -0.04, 0], [0, 0, 1.12]]}, {"site": "S", "mean": -1.67, "tensor": [[-1.51, 0.12, -0.14], [0.12, -1.51, -0.14], [-0.05, -0.05, -1.98]]}], "infrared_active_frequencies_cm-1": [74, 95, 97, 122, 159, 191, 193, 356, 365], "permittivity_that_each_adds": [0.09, 2.16, 1.0, 0.73, 0.09, 0.8, 0.71, 0.1, 0.12], "other_optical_frequencies_cm-1": [73, 80, 181, 189, 211, 363], "highest_polar_longitudinal_frequency_cm-1": 377}, "structure": {"cell": {"a": 7.051, "c": 4.088}, "sites": [["Ba", "2a", 0, 0, 0], ["Se", "2c", 0, 0.5, 0.1783], ["S", "4e", 0.1855, 0.6855, 0.4838]], "relaxed_in": "r²SCAN+rVV10", "starting_structure": "a calculated one from the Open Quantum Materials Database"}, "ground_state": {"method": "r²SCAN+rVV10", "program": "dft", "energy_above_hull_meV_per_atom": 0, "magnetic_order": "none"}, "notes_on_the_results": {"notes": ["Of the 5.79 that the ions add to the mean permittivity, 2.16 comes from the vibration at 95 cm⁻¹ (kinetic energy 59% Ba, 26% Se and 15% S), 1.00 from that at 97 cm⁻¹ (48% Ba, 41% Se and 11% S) and 0.80 from that at 191 cm⁻¹ (86% S). The polar vibrations' mean frequency, weighted by what each adds and taken over inverse squares, is 114 cm⁻¹.", "The lowest optical vibration's kinetic energy is 99% Ba, and the highest one's 84% S and 16% Se."]}, "run_times": {"this_property": ["r²SCAN+rVV10 finite-difference Γ-point phonons with their ground state (8 atoms, 72 k-points): 24 s on 16 vCPUs (AMD EPYC).", "r²SCAN DFPT permittivity and Born charges with their ground state (8 atoms, 72 k-points, further k-points of its own for the field's response): 41 s on 4 vCPUs (AMD EPYC).", "Together these used 9.1 vCPU-minutes."]}}